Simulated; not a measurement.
{"formula": "Tl9SmTe6", "space_group": "I4/m", "property": "vacancy", "of": {"defect": "Tl vacancy", "site": ["Tl", "2a", 0, 0, 0], "charge": 0}, "method": {"name": "r²SCAN+rVV10 supercell, relaxed in a fixed cell", "program": "our DFT code", "known_error": "In 25 pure metals the vacancy's energy was 0.3 eV from the measured one on average and up to 1.1 eV off, and five vacancies other than O's in compounds with a gap were 0.2 to 1.1 eV too low; no alloy or metallic compound was checked, and of magnetic compounds only two oxides, whose O vacancies were 0.3 and 0.9 eV too high."}, "notes": ["It is in a supercell of 64 atoms that repeats every 12.6 Å.", "The 4f electrons of Sm are held in the core, so a vacancy's electrons or holes can't change their number here. If they do in the real crystal, the vacancy takes less energy.", "In the compound the chemical potential of Tl is at most its element's, and wherever it is lower, the vacancy costs less by as much.", "This functional tends to spread holes that may really be localised, with a distortion and a deep level, and no starting structure was made to localise a single one.", "Only the neutral defect was calculated, though in a crystal with a gap a charged one may cost less.", "An element's sites are numbered in the order in which the structure lists them.", "The values leave out spin–orbit coupling.", "The remaining notes are on the crystal's structure and ground state.", "Sm is calculated as trivalent, with its 4f electrons held in the core, so their moment and levels are left out. Its PAW file is pslibrary's, regenerated with an added f projector that was set by agreement with VASP.", "Sm's empty 4f level may really lie below the conduction band, and narrow the gap.", "Without spin–orbit coupling, a narrow gap in r²SCAN+rVV10 of a compound of Sb, Te, Hg or Tl can be too wide as well as too narrow.", "With spin–orbit coupling a gap in r²SCAN+rVV10 is usually too narrow, so it needn't be nearer the real one than the gap without.", "The ground state's values with spin–orbit coupling are our DFT code's without it, plus the changes that VASP finds in r²SCAN, since our DFT code can't add it with our PAW files that hold 4f electrons in the core."], "caution": "Some of these results are doubtful; see the notes after them.", "structure": {"cell": {"a": 8.895, "c": 13.179}, "sites": [["Tl", "2a", 0, 0, 0], ["Tl", "16i", 0.1382, 0.3445, 0.1602], ["Sm", "2b", 0, 0, 0.5], ["Te", "4e", 0, 0, 0.2626], ["Te", "8h", 0.1748, 0.6511, 0]], "relaxed_in": "r²SCAN+rVV10", "starting_structure": "a calculated one from the Materials Project"}, "values": {"formation_energy_with_its_atom_put_in_its_element_eV": 0.8, "the_same_with_no_atom_moved_eV": 0.95, "element_as": "hcp Tl (space group P6_3/mmc)", "change_of_net_moment_without_4f_moments_muB": null}, "ground_state": {"method": "r²SCAN+rVV10", "program": "our DFT code", "energy_above_hull_meV_per_atom": 0, "magnetic_order_without_4f_moments": "none"}, "notes_on_the_results": {"notes": ["Of the sites that DFT relaxed, the cheapest is Tl1.", "Relaxing moves the nearest atoms: 6 Te by 0.01 Å inwards; 8 Tl by 0.16 Å inwards.", "It has no moment in this cell, where both spins share an odd number of electrons equally, though a lone vacancy would have at least one unpaired. The crystal's gap in r²SCAN+rVV10 is 0.67 eV, and the vacancy leaves 1.0 holes in the valence band or near it. Electrons or holes crowd the band of so small a cell, and an estimate of that, 0.28 eV, has been taken off the energy. Even so, the vacancy's energy can lie 0.5 eV from a lone one's.", "A learned potential (PET-OMat) gave DFT its first guesses, and found no other low minimum by pushing the atoms around this vacancy. Also relaxed: Tl2 from its first guess, 0.07 eV higher (its largest move is Tl's 0.34 Å); Tl2 from the undistorted crystal, 0.07 eV higher (its largest move is Tl's 0.35 Å).", "The remaining notes are on the crystal's structure and ground state.", "The ground state's band edges weren't searched for again with spin–orbit coupling, so its gap with that may be too wide."]}, "run_times": {"this_property": ["The learned potential PET-OMat, relaxations of a supercell with a vacancy (63 atoms, 2 defect positions): 1.9 min on 16 vCPUs (AMD EPYC).", "Our DFT code, r²SCAN+rVV10 relaxation in a fixed cell, 4 runs (4 k-points): from 26 s (63 atoms, 4 steps) to 55 s (63 atoms, 7 steps) on 16 vCPUs (AMD EPYC), summing to 2.5 min.", "Our DFT code, r²SCAN+rVV10 single point, 12 runs: from 10 s (16 atoms, 108 k-points) to 2.3 min (63 atoms, 3×3×3 k-mesh) on 16 vCPUs (AMD EPYC), summing to 10 min.", "Our DFT code, r²SCAN+rVV10 single point (16 atoms, 16 k-points): 9 s on 4 vCPUs (AMD EPYC).", "Together these used 4.0 vCPU-hours.", "Its runs, timed or not, include those on the perfect crystal, but not any shared ones behind its element's energy."]}}